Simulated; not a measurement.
{"formula": "Ta2NbMo8", "space_group": "C2/m", "property": "relaxed structure and formation energy", "method": {"name": "r²SCAN", "program": "dft", "known_error": "On alloys and other crystals with few anions or none in our tests, it missed measured formation enthalpies by 0.05 eV per atom and volumes by 1.5% on average."}, "notes": ["A learned potential took the relaxation's first steps, and DFT finished it. No distortion of lower symmetry was looked for, except any that an order of spins or orbitals brings, so the crystal may be unstable against one.", "The values with spin–orbit coupling rest on a further run, with no atom moved. All the others leave it out.", "The hull is built from a list of measured and predicted phases of these elements, in the same method. Most of those were relaxed by a learned potential and then loosely by DFT, which in a few left the potential's cell as it was.", "In our tests the cohesive energies of 22 transition metals missed by 0.4 eV per atom on average, and a compound carries its elements' errors in proportion.", "The states at the Fermi level are averaged over about 0.1 eV.", "A label such as Mo1 counts that element's sites, in the structure's order.", "The formation energy is relative to bcc Ta, bcc Nb and bcc Mo.", "Our list of phases has no other structure of this formula, so none was compared."], "values": {"formation_energy_eV_per_atom": -0.107, "energy_above_hull_meV_per_atom": 26, "cohesive_energy_eV_per_atom": 6.23, "band_gap_eV": 0.0, "states_at_fermi_level_per_eV_per_atom": 0.49, "unenhanced_sommerfeld_coefficient_mJ_per_K2_per_mol_of_atoms": 1.15, "density_g_per_cm3": 11.39, "volume_Å3_per_atom": 16.2, "magnetic_order": "none", "formation_energy_with_spin_orbit_eV_per_atom": -0.109, "band_gap_with_spin_orbit_eV": 0.0, "states_at_fermi_level_with_spin_orbit_per_eV_per_atom": 0.48, "dimensions_of_bonding": 3, "is_polar": false, "nearest_neighbours_Å": {"Mo–Mo": 2.73, "Nb–Mo": 2.75, "Ta–Mo": 2.76}, "neighbours": {"Ta": "10 Mo (6 at 2.76 to 2.78 and 4 at 3.13 to 3.24 Å) and 4 Ta (2 at 2.84 and 2 at 3.19 Å)", "Nb": "12 Mo (8 at 2.75 to 2.79 and 4 at 3.16 to 3.17 Å) and 2 Nb at 3.19 Å", "Mo1": "10 Mo (6 at 2.73 to 2.77 and 4 at 3.15 to 3.22 Å), 3 Ta (2 at 2.78 and 1 at 3.24 Å) and 1 Nb at 3.17 Å", "Mo2": "10 Mo (6 at 2.73 to 2.78 and 4 at 3.19 to 3.23 Å), 3 Ta (2 at 2.76 and 1 at 3.13 Å) and 1 Nb at 3.16 Å", "Mo3": "9 Mo (4 at 2.73 to 2.77 and 5 at 3.19 to 3.23 Å), 2 Nb at 2.75 Å and 3 Ta (2 at 2.76 and 1 at 3.22 Å)", "Mo4": "11 Mo (6 at 2.73 to 2.75 and 5 at 3.13 to 3.21 Å), 2 Nb at 2.79 Å and 1 Ta at 3.15 Å"}, "lowest_mixture_of_other_formulas": [{"formula": "TaMo4", "space_group": "I4/mmm", "share_of_atoms": 0.455, "formation_energy_eV_per_atom": -0.115, "structure_is_from": "Alexandria"}, {"formula": "NbMo2", "space_group": "I4/mmm", "share_of_atoms": 0.273, "formation_energy_eV_per_atom": -0.114, "structure_is_from": "OQMD"}, {"formula": "TaMo2", "space_group": "I4/mmm", "share_of_atoms": 0.273, "formation_energy_eV_per_atom": -0.182, "structure_is_from": "OQMD"}], "energy_above_that_mixture_meV_per_atom": 26}, "structure": {"cell": {"a": 16.27, "b": 3.187, "c": 7.134, "beta": 105.51}, "sites": [["Ta", "4i", 0.2735, 0, 0.3584], ["Nb", "2a", 0, 0, 0], ["Mo", "4i", 0.0894, 0, 0.4531], ["Mo", "4i", 0.1804, 0, 0.9127], ["Mo", "4i", 0.3638, 0, 0.819], ["Mo", "4i", 0.4544, 0, 0.2768]], "relaxed_in": "r²SCAN", "before_relaxation": {"source": "a calculated one from the Alexandria database", "space_group": "C2/m", "cell": {"a": 16.346, "b": 3.198, "c": 7.154, "beta": 105.29}, "sites": [["Ta", "4i", 0.2735, 0, 0.3586], ["Nb", "2a", 0, 0, 0], ["Mo", "4i", 0.0895, 0, 0.4534], ["Mo", "4i", 0.1805, 0, 0.9121], ["Mo", "4i", 0.3637, 0, 0.8191], ["Mo", "4i", 0.4545, 0, 0.2768]]}}, "notes_on_the_results": {"notes": ["No lower state came from starting with parallel spins."]}, "run_times": {"relaxation_and_ground_state": ["The learned potential PET-MAD, first guess at the structure, which DFT may not use (11 atoms): 14 s on 4 vCPUs (Intel Xeon).", "r²SCAN single point, 2 runs (11 atoms): 10 s (192 k-points, light settings) and 25 s (60 k-points, spin-polarised) on 4 vCPUs (AMD EPYC).", "r²SCAN single point, 3 runs (11 atoms): from 14 s (560 k-points) to 48 s (192 k-points, spin-polarised, light settings) on 16 vCPUs, summing to 80 s.", "r²SCAN relaxation (11 atoms, 240 k-points, 7 steps): 27 s on 16 vCPUs (AMD EPYC).", "r²SCAN single point with band energies (11 atoms, 288 k-points, bands at 386 k-points): 31 s on 16 vCPUs (Intel Xeon).", "r²SCAN single point with density of states (11 atoms, 108 k-points, 864-point k-mesh for the density of states): 28 s on 16 vCPUs (Intel Xeon).", "r²SCAN+SOC single point with density of states (11 atoms, 108 k-points, 864-point k-mesh for the density of states): 3.4 min on 16 vCPUs (Intel Xeon).", "Together these used 1.7 vCPU-hours."]}}